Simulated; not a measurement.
{"material": "I4₁md NbAs(001) on P-42₁c Pd₄S(001)", "family": "joints between two conductors", "design": {"substrate": "Pd4S", "film": "NbAs", "fit": 1}, "method": "One abrupt interface between two stoichiometric slabs in vacuum, at 0 K, with the film strained to the substrate. Indices are on the axes of each space group's standard setting. Each crystal was relaxed beforehand in r²SCAN+rVV10 in VASP. The learned potential PET-MAD ranked its faces and endings, and with D3 chose the arrangement, and but for magnetic metals and some other magnets set the film's thinning and inner displacements and each slab's far face, which DFT holds as they are. On earlier builds of our DFT code (PAW, 480 eV, dipole correction), r²SCAN+rVV10 first relaxed up to 6 Å on each side of the interface, and the same atoms of each slab alone, for up to three pairs of endings. The reported pair is the one that then had the highest work of separation less the cost of its two cuts, which is the potential's less what the bare slabs gain in DFT. The (001) of NbAs is cut with its metal outermost. Wherever its bare slab's outer plane isn't yet wholly of As, the method starts that slab again with its outer bilayer slid and turned over, so that each Nb lies over an atom of As in the next bilayer, and each As over one of Nb. The film is then joined to the substrate again. PET-MAD, with D3, tries 48 placings of the two relaxed slabs as rigid bodies, and r²SCAN+rVV10 relaxes the best. That cell ends 0.12 J/m² below the first, so it's reported, and its positions from the learned potential are that placing's. In the reported joined cell, NbAs's outer plane is wholly of As. The other bare slab is the search's own, and may not be its lowest.", "check_against_measurements": {"summary": "The works were compared with published values for 30 pairs. The 6 pairs of solid elements, whose values rest on estimated surface energies, were 0.27 J/m² off (root mean square), but the 24 of a metal on a carbide, nitride or boride, mostly measured as liquid drops and then raised by 28% (the median by which the solid metals' calculated surface energies exceed their liquids' measured surface tensions), were 1.3 J/m² too high on average, and their differences hardly beat predicting none (1.15 against 1.26 J/m²). The work functions of 41 faces, nearly all of elements, were 0.31 eV off, and 0.11 eV too low on average. Works between other compounds, and the distance, are unchecked. About a fifth of the library was added after this comparison: most of its magnets, ordered alloys and semimetals, every crystal of over 24 atoms, and those with Pr, Nd or a noble gas.", "properties": {"work of separation": {"bar": "missed, with an error in a change of 1.18 J/m², against a bar of 0.45 and 1.44 for predicting no change", "least_change_taken_as_resolved": "1.45 J/m²"}, "contact potential": {"bar": "missed, with an error in a change of 0.41 eV, against a bar of 0.30 and 0.82 for predicting no change", "least_change_taken_as_resolved": "0.45 eV"}}}, "warnings": ["Nothing tests how far the two crystals would react in time, or whether this interface could be grown. Other faces, endings or oxygen contents can give very different values."], "caution": "Some of these results are doubtful; see the notes after them.", "substrate": {"formula": "Pd4S", "space_group": "P-42_1c", "lattice_lengths_A": [5.136, 5.136, 5.599], "face": "(001)", "cells_in_the_ending": 1, "outer_planes_before_relaxing": "Pd₂, Pd₂ at 1.0 Å, S at 1.9 Å, Pd₂ at 2.8 Å", "on_the_relaxed_bare_face": "each element's outermost atom lies at a depth of 0.0 Å for Pd and 1.6 Å for S", "bare_work_function_eV": 4.76}, "film": {"formula": "NbAs", "space_group": "I4_1md", "lattice_lengths_A": [3.454, 3.454, 11.718], "face": "(001)", "cells_in_the_ending": 1, "outer_planes_before_relaxing": "Nb, As at 1.0 Å, Nb at 2.9 Å", "on_the_relaxed_bare_face": "each element's outermost atom lies at a depth of 0.0 Å for As and 1.0 Å for Nb", "note": "The lattice lengths are the unstrained crystal's, and the bare levels the strained film's.", "bare_work_function_eV": 4.45}, "fit": "9 cells of NbAs(001) on 4 of Pd₄S(001), in 105.5 Å² and 172 atoms; the film is strained by −0.9% and −0.9% in the plane and +1.0% along its normal", "values": {"work_of_separation_J_per_m2": 2.39, "shortest_distance_across_A": null, "contact_potential_eV": -0.31}, "standard_errors": {}, "definitions": {"work_of_separation_J_per_m2": "The energy to part the interface into two relaxed slabs, with the film still strained.", "shortest_distance_across_A": "The shortest distance between an atom of the substrate and one of the film.", "contact_potential_eV": "The film's work function less the substrate's, on the bare faces that join."}, "search": ["the learned potential PET-MAD, with D3's dispersion, relaxed 48 placings of 3 pairs of endings, and has a work of separation of 4.43 J/m² for the first joined cell, against its own bare slabs", "Pd₄S ends, before relaxing and in one cell of its face, in Pd₂, Pd₂ at 1.0 Å, S at 1.9 Å, Pd₂ at 2.8 Å", "NbAs ends, before relaxing and in one cell of its face, in Nb, As at 1.0 Å, Nb at 2.9 Å"], "other_endings": ["ranked 0.41 J/m² behind, before the first pair was started again, was the pair with Pd₄S ending in Pd₂, S at 0.9 Å, Pd₂ at 1.8 Å, Pd₂ at 2.8 Å", "ranked 0.52 J/m² behind, before the first pair was started again, was the pair with Pd₄S ending in S, Pd₂ at 0.9 Å, Pd₂ at 1.9 Å, S at 2.8 Å", "only the first pair of endings was started again, so the others' values aren't given"], "bonding": null, "structure": {"cell_A": [[10.271, 0.0, 0.0], [0.0, 10.271, 0.0], [0.0, 0.0, 38.4]], "symbols": "S Pd Pd Pd Pd S Pd Pd Pd Pd S Pd Pd Pd Pd S Pd Pd Pd Pd S Pd Pd Pd Pd S Pd Pd Pd Pd S Pd Pd Pd Pd S Pd Pd Pd Pd S Pd Pd Pd Pd S Pd Pd Pd Pd S Pd Pd Pd Pd S Pd Pd Pd Pd S Pd Pd Pd Pd S Pd Pd Pd Pd S Pd Pd Pd Pd S Pd Pd Pd Pd S Pd Pd Pd Pd S Pd Pd Pd Pd S Pd Pd Pd Pd S Pd Pd Pd Pd As Nb As Nb As Nb As Nb As Nb As Nb As Nb As Nb As Nb As Nb As Nb As Nb As Nb As Nb As Nb As Nb As Nb As Nb As Nb As Nb As Nb As Nb As Nb As Nb As Nb As Nb As Nb As Nb As Nb As Nb As Nb As Nb As Nb As Nb As Nb As Nb", "substrate_atoms": 100, "positions_from_the_learned_potential_A": [[2.58, 2.57, 6.95], [3.73, 0.75, 7.78], [1.43, 4.38, 7.77], [1.15, 1.76, 8.61], [4.0, 3.36, 8.62], [0.0, 0.0, 9.65], [1.84, 3.9, 10.48], [3.3, 1.23, 10.49], [4.39, 3.77, 11.5], [0.75, 1.37, 11.5], [2.57, 2.57, 12.37], [3.76, 0.76, 13.25], [1.38, 4.38, 13.25], [1.19, 1.81, 14.29], [3.94, 3.33, 14.29], [10.27, 0.0, 15.17], [1.82, 3.92, 16.04], [3.31, 1.21, 16.04], [4.38, 3.77, 17.06], [0.75, 1.36, 17.06], [2.57, 2.57, 18.09], [3.79, 0.75, 18.82], [1.34, 4.39, 18.82], [1.15, 1.79, 19.73], [3.98, 3.35, 19.74], [2.58, 7.7, 6.95], [3.73, 5.89, 7.78], [1.43, 9.51, 7.77], [1.15, 6.9, 8.61], [4.0, 8.5, 8.62], [0.0, 5.14, 9.65], [1.84, 9.04, 10.48], [3.3, 6.36, 10.49], [4.39, 8.9, 11.5], [0.75, 6.5, 11.5], [2.57, 7.7, 12.37], [3.76, 5.89, 13.25], [1.38, 9.51, 13.25], [1.19, 6.95, 14.29], [3.94, 8.46, 14.29], [10.27, 5.14, 15.17], [1.82, 9.06, 16.04], [3.31, 6.35, 16.04], [4.39, 8.91, 17.06], [0.75, 6.5, 17.06], [2.57, 7.71, 18.09], [3.79, 5.88, 18.82], [1.34, 9.53, 18.82], [1.16, 6.92, 19.73], [3.97, 8.49, 19.73], [7.72, 2.57, 6.95], [8.86, 0.75, 7.78], [6.56, 4.38, 7.77], [6.29, 1.76, 8.61], [9.14, 3.36, 8.62], [5.14, 0.0, 9.65], [6.97, 3.9, 10.48], [8.43, 1.23, 10.49], [9.52, 3.77, 11.5], [5.88, 1.37, 11.5], [7.7, 2.57, 12.37], [8.9, 0.76, 13.25], [6.51, 4.38, 13.25], [6.33, 1.81, 14.29], [9.08, 3.33, 14.29], [5.13, 0.0, 15.17], [6.95, 3.92, 16.04], [8.45, 1.22, 16.04], [9.52, 3.78, 17.06], [5.88, 1.36, 17.06], [7.7, 2.57, 18.09], [8.93, 0.75, 18.82], [6.47, 4.39, 18.82], [6.29, 1.79, 19.73], [9.11, 3.35, 19.73], [7.72, 7.7, 6.95], [8.86, 5.89, 7.78], [6.56, 9.51, 7.77], [6.29, 6.9, 8.61], [9.14, 8.5, 8.62], [5.14, 5.14, 9.65], [6.97, 9.04, 10.48], [8.43, 6.36, 10.49], [9.52, 8.9, 11.5], [5.88, 6.5, 11.5], [7.7, 7.7, 12.37], [8.9, 5.89, 13.25], [6.51, 9.51, 13.25], [6.33, 6.95, 14.29], [9.08, 8.46, 14.29], [5.13, 5.14, 15.17], [6.95, 9.06, 16.04], [8.45, 6.35, 16.04], [9.52, 8.91, 17.06], [5.88, 6.5, 17.06], [7.7, 7.7, 18.09], [8.93, 5.88, 18.83], [6.47, 9.52, 18.82], [6.29, 6.92, 19.73], [9.11, 8.49, 19.74], [3.44, 2.58, 31.45], [1.73, 4.29, 30.5], [1.73, 2.58, 28.5], [3.44, 4.29, 27.51], [1.73, 4.29, 25.57], [3.44, 2.58, 24.59], [0.01, 9.43, 21.78], [8.57, 4.29, 22.8], [3.44, 9.43, 31.45], [1.73, 0.87, 30.5], [1.73, 9.43, 28.5], [3.44, 0.87, 27.51], [1.73, 0.87, 25.57], [3.44, 9.43, 24.59], [6.86, 2.58, 21.78], [5.15, 0.87, 22.8], [3.44, 6.0, 31.45], [1.73, 7.71, 30.5], [1.73, 6.01, 28.5], [3.44, 7.72, 27.51], [1.73, 7.72, 25.57], [3.44, 6.01, 24.59], [0.01, 6.01, 21.78], [8.57, 7.72, 22.8], [6.87, 2.58, 31.45], [5.15, 4.29, 30.5], [5.15, 2.58, 28.5], [6.86, 4.29, 27.51], [5.15, 4.29, 25.57], [6.86, 2.58, 24.59], [6.86, 9.43, 21.78], [1.73, 7.72, 22.8], [6.87, 9.43, 31.45], [5.15, 0.87, 30.5], [5.15, 9.43, 28.5], [6.86, 0.87, 27.51], [5.15, 0.87, 25.57], [6.86, 9.43, 24.59], [0.01, 2.58, 21.78], [5.15, 7.72, 22.8], [6.87, 6.0, 31.45], [5.15, 7.71, 30.5], [5.15, 6.01, 28.5], [6.86, 7.72, 27.51], [5.15, 7.72, 25.57], [6.86, 6.01, 24.59], [3.44, 2.58, 21.78], [1.73, 4.29, 22.8], [0.02, 2.58, 31.45], [8.58, 4.29, 30.5], [8.57, 2.58, 28.5], [0.01, 4.29, 27.51], [8.57, 4.29, 25.57], [0.01, 2.58, 24.59], [6.86, 6.01, 21.78], [1.73, 0.87, 22.8], [0.02, 9.43, 31.45], [8.58, 0.87, 30.5], [8.57, 9.43, 28.5], [0.01, 0.87, 27.51], [8.57, 0.87, 25.57], [0.01, 9.43, 24.59], [3.44, 6.01, 21.78], [5.15, 4.29, 22.8], [0.02, 6.0, 31.45], [8.58, 7.71, 30.5], [8.57, 6.01, 28.5], [0.01, 7.72, 27.51], [8.57, 7.72, 25.57], [0.01, 6.01, 24.59], [3.44, 9.43, 21.78], [8.57, 0.87, 22.8]], "relaxed_positions_A": [[2.58, 2.57, 6.95], [3.73, 0.75, 7.78], [1.43, 4.38, 7.77], [1.15, 1.76, 8.61], [4.0, 3.36, 8.62], [0.0, 0.0, 9.65], [1.84, 3.9, 10.48], [3.3, 1.23, 10.49], [4.39, 3.77, 11.5], [0.75, 1.37, 11.5], [2.57, 2.57, 12.37], [3.76, 0.76, 13.25], [1.38, 4.38, 13.25], [1.19, 1.81, 14.29], [3.94, 3.33, 14.29], [10.31, -0.03, 15.14], [1.85, 3.87, 16.13], [3.36, 1.14, 16.07], [4.49, 3.62, 16.99], [0.75, 1.26, 17.14], [2.63, 2.47, 17.94], [3.59, 0.68, 19.08], [1.24, 3.97, 19.12], [0.81, 1.39, 19.9], [4.27, 3.36, 19.67], [2.58, 7.7, 6.95], [3.73, 5.89, 7.78], [1.43, 9.51, 7.77], [1.15, 6.9, 8.61], [4.0, 8.5, 8.62], [0.0, 5.14, 9.65], [1.84, 9.04, 10.48], [3.3, 6.36, 10.49], [4.39, 8.9, 11.5], [0.75, 6.5, 11.5], [2.57, 7.7, 12.37], [3.76, 5.89, 13.25], [1.38, 9.51, 13.25], [1.19, 6.95, 14.29], [3.94, 8.46, 14.29], [10.33, 5.08, 15.17], [1.84, 9.04, 16.01], [3.36, 6.35, 15.9], [4.4, 8.9, 17.16], [0.76, 6.33, 17.19], [2.56, 7.67, 17.78], [3.4, 5.61, 18.45], [1.31, 9.27, 18.85], [1.47, 6.59, 19.98], [3.71, 8.33, 19.89], [7.72, 2.57, 6.95], [8.86, 0.75, 7.78], [6.56, 4.38, 7.77], [6.29, 1.76, 8.61], [9.14, 3.36, 8.62], [5.14, 0.0, 9.65], [6.97, 3.9, 10.48], [8.43, 1.23, 10.49], [9.52, 3.77, 11.5], [5.88, 1.37, 11.5], [7.7, 2.57, 12.37], [8.9, 0.76, 13.25], [6.51, 4.38, 13.25], [6.33, 1.81, 14.29], [9.08, 3.33, 14.29], [5.2, -0.06, 15.19], [7.01, 3.89, 16.0], [8.47, 1.14, 15.96], [9.56, 3.73, 17.16], [5.91, 1.16, 17.21], [7.77, 2.43, 17.79], [8.7, 0.52, 18.72], [6.65, 4.2, 18.76], [6.3, 1.41, 19.92], [8.76, 3.06, 19.97], [7.72, 7.7, 6.95], [8.86, 5.89, 7.78], [6.56, 9.51, 7.77], [6.29, 6.9, 8.61], [9.14, 8.5, 8.62], [5.14, 5.14, 9.65], [6.97, 9.04, 10.48], [8.43, 6.36, 10.49], [9.52, 8.9, 11.5], [5.88, 6.5, 11.5], [7.7, 7.7, 12.37], [8.9, 5.89, 13.25], [6.51, 9.51, 13.25], [6.33, 6.95, 14.29], [9.08, 8.46, 14.29], [5.19, 5.1, 15.17], [6.96, 8.96, 16.15], [8.48, 6.27, 16.05], [9.55, 8.78, 17.03], [5.89, 6.42, 17.23], [7.85, 7.47, 17.97], [9.04, 5.69, 19.13], [6.43, 8.96, 19.12], [5.4, 6.19, 19.99], [9.2, 8.33, 19.81], [3.44, 3.08, 31.24], [1.73, 4.79, 30.3], [1.72, 3.08, 28.29], [3.43, 4.79, 27.31], [1.72, 4.79, 25.36], [3.43, 3.08, 24.47], [0.01, 9.91, 21.41], [8.57, 4.75, 22.59], [3.44, 9.92, 31.24], [1.73, 1.36, 30.3], [1.72, 9.92, 28.29], [3.43, 1.36, 27.31], [1.72, 1.34, 25.37], [3.44, 9.9, 24.38], [6.8, 3.15, 21.54], [5.15, 1.37, 22.62], [3.44, 6.5, 31.24], [1.73, 8.21, 30.3], [1.72, 6.5, 28.29], [3.43, 8.21, 27.31], [1.72, 8.22, 25.34], [3.44, 6.52, 24.39], [-0.19, 6.5, 21.59], [8.54, 8.27, 22.63], [6.86, 3.08, 31.24], [5.15, 4.79, 30.3], [5.15, 3.08, 28.29], [6.86, 4.79, 27.31], [5.15, 4.78, 25.36], [6.86, 3.06, 24.38], [6.82, 9.86, 21.46], [1.71, 8.25, 22.53], [6.86, 9.92, 31.24], [5.15, 1.36, 30.3], [5.15, 9.92, 28.29], [6.86, 1.36, 27.31], [5.14, 1.35, 25.37], [6.85, 9.94, 24.37], [0.16, 3.11, 21.62], [5.15, 8.23, 22.58], [6.86, 6.5, 31.24], [5.15, 8.21, 30.3], [5.15, 6.5, 28.29], [6.86, 8.21, 27.31], [5.15, 8.22, 25.36], [6.85, 6.49, 24.43], [3.36, 3.06, 21.8], [1.7, 4.85, 22.6], [0.02, 3.08, 31.24], [8.57, 4.79, 30.3], [8.57, 3.08, 28.29], [0.01, 4.79, 27.31], [8.57, 4.79, 25.35], [0.01, 3.06, 24.4], [6.95, 6.51, 21.71], [1.72, 1.32, 22.66], [0.02, 9.92, 31.24], [8.57, 1.36, 30.3], [8.57, 9.92, 28.29], [0.01, 1.36, 27.31], [8.57, 1.35, 25.34], [0.01, 9.92, 24.34], [3.44, 6.48, 21.58], [5.14, 4.78, 22.59], [0.02, 6.5, 31.24], [8.57, 8.21, 30.3], [8.57, 6.5, 28.29], [0.01, 8.21, 27.31], [8.57, 8.22, 25.36], [0.01, 6.51, 24.39], [3.45, 10.04, 21.53], [8.56, 1.35, 22.49]], "largest_force_eV_per_A": 0.042}, "notes_on_the_results": {"warnings": ["The joined cell has rearranged, moving an atom of Nb in NbAs by 2.1 Å, and another search could end elsewhere.", "Alone, the slab of NbAs has rearranged, moving an atom of Nb by 2.1 Å, much as in the joined cell. Its bare levels are that slab's, and the work is measured against it.", "The new slab is one more start, and not a search of the face's reconstructions, and the second joined cell is one more placing. A lower joined cell would have a higher work, and could have another line-up and dipole. The comparison with measurements had each search's own bare slabs and joined cell, so it doesn't test a work that is found this way.", "The pairs of endings were ranked before this one was started again, and another could come first if it were too. The standard errors don't allow for that, or for a tie between endings.", "The two joined cells are within 0.15 J/m² of each other, so either may form."], "why_null": "Values of shortest_distance_across_A and bonding that aren't known to be sound are left out."}, "run_times": ["structure search with the learned potential PET-MAD and D3 (172 atoms): 376 s on 16 vCPUs (AMD EPYC).", "r²SCAN+rVV10 relaxation of a slab in our DFT code, 7 runs (72 to 172 atoms): 97 to 1,289 s each on 16 vCPUs (AMD EPYC, Intel Xeon).", "r²SCAN+rVV10 single point of a slab in our DFT code, 3 runs (172 atoms): 306 to 389 s each on 60 vCPUs (AMD EPYC, Intel Xeon).", "r²SCAN+rVV10 single point of a slab in our DFT code, 4 runs (72 to 100 atoms): 84 to 241 s each on 16 vCPUs (AMD EPYC).", "r²SCAN+rVV10 single point of a slab in our DFT code, 3 runs (100 to 172 atoms): 136 to 369 s each on 16 vCPUs (AMD EPYC, Intel Xeon).", "r²SCAN+rVV10 single point of a slab in our DFT code, 2 runs (72 atoms): 101 to 554 s each on 8 vCPUs (AMD EPYC, Intel Xeon).", "r²SCAN+rVV10 relaxation of a slab in our DFT code (72 atoms): 97 s on 8 vCPUs (AMD EPYC).", "search of a film's placings with the learned potential PET-MAD and D3 (172 atoms): 78 s on 16 vCPUs (Intel Xeon).", "r²SCAN+rVV10 relaxation of a slab in our DFT code (172 atoms): 807 s on 16 vCPUs (AMD EPYC)."]}